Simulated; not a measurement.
{"formula": "RbSeS4", "space_group": "P-1", "property": "spin–orbit splittings at the band edges", "method": {"name": "r²SCAN with spin–orbit coupling", "program": "dft", "known_error": "In our tests on 11 semiconductors with no atom heavier than tellurium, r²SCAN's split-off energies were typically 5% under the measured ones (in Carrier and Wei, arXiv:cond-mat/0403409), while its gaps are usually too narrow, and its spin splittings have had only one test against measurement (Sakano et al., arXiv:1205.3005)."}, "notes": ["The bands, and so the gap, were made self-consistent with spin–orbit coupling, with no atom moved.", "The crystal has an inversion, which with time reversal keeps every level twofold, so no band's spins are split.", "Coordinates of k are in the reciprocal axes of the conventional cell.", "The remaining notes are on the crystal's structure and ground state.", "The gap in r²SCAN+rVV10 is typically 20 to 30% too narrow, by our tests."], "structure": {"cell": {"a": 4.987, "b": 7.582, "c": 9.745, "alpha": 113.2, "beta": 97.55, "gamma": 92.1}, "sites": [["Rb", "2i", 0.0657, 0.2514, 0.1585], ["Se", "2i", 0.294, 0.8242, 0.5261], ["S", "2i", 0.0822, 0.7431, 0.2855], ["S", "2i", 0.3129, 0.5431, 0.54], ["S", "2i", 0.3619, 0.6698, 0.1414], ["S", "2i", 0.4953, 0.9024, 0.1004]], "relaxed_in": "r²SCAN+rVV10", "starting_structure": "a calculated one from the Alexandria database"}, "values": {"r²SCAN_gap_without_the_coupling_eV": 1.12, "r²SCAN_gap_with_the_coupling_eV": 1.12, "valence_top_at": "zone-boundary point k = (0.5, 0, 0)", "conduction_bottom_at": "zone-boundary point k = (0.5, 0, −0.5)", "valence_spin_splitting_meV": 0, "valence_spin_splitting_coefficient_α_eV_Å": 0, "conduction_spin_splitting_meV": 0, "conduction_spin_splitting_coefficient_α_eV_Å": 0}, "ground_state": {"method": "r²SCAN+rVV10", "program": "dft", "energy_above_hull_meV_per_atom": 53, "magnetic_order": "none"}, "notes_on_the_results": {"notes": ["Without the coupling, neither edge is a threefold level that lies clear of the other bands, so no split-off energy is given."]}, "run_times": {"this_property": ["r²SCAN single point (12 atoms, 30 k-points): 14 s on 4 vCPUs (Intel Xeon).", "r²SCAN single point (12 atoms, 140 k-points): 10 s on 16 vCPUs (Intel Xeon).", "r²SCAN single point with band energies, 2 runs (12 atoms, 30 k-points): 8 s (bands at 117 k-points) and 13 s (bands at 66 k-points) on 16 vCPUs (Intel Xeon).", "r²SCAN single point with band energies, 2 runs (12 atoms, 30 k-points): 30 s (bands at 15 k-points) and 34 s (bands at 30 k-points) on 4 vCPUs (Intel Xeon).", "r²SCAN+SOC single point with band energies (12 atoms, 30 k-points, with a search for the band edges over many further k-points): 14 s on 16 vCPUs (Intel Xeon).", "Together these used 17 vCPU-minutes."]}}